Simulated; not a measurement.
{"material": "amorphous SiO₂/largely crystalline HfO₂ with an oxide layer of 75% Te and 25% La", "family": "dipole layers between amorphous silica and largely crystalline hafnia", "design": {"dopant": "Te", "codopant": "La", "share": 25}, "added_cations_1e14_per_cm2": {"La": 1.81, "Te": 5.44}, "method": "Learned potentials made this structure. NEP89 quenched the two films, and PET-MAD relaxed them, and then, with every mass set to 25 u, melted the middle of the stack at 5000 K, held it at 3200 K for 4.5 ps, cooled it to 1400 K in 9 ps and then to 100 K, and relaxed it. r²SCAN at 500 eV (PAW, Γ point, dipole correction) then relaxed it for up to 12 steps, towards 0.12 eV/Å. Atoms tagged 0 stayed where the potentials put them, and those tagged 2 moved as one body. The undoped stacks' and crystalline oxides' values were calculated beforehand in the DFT code, with the same PAW files. A threshold shift is the vacuum step of a blank, which is the same stack with a layer of HfO₂, less this stack's.", "check_against_measurements": "This method missed its check: for six elements, differences between mean shifts were 0.32 V off, where 0.25 was allowed and predicting no change gives 0.44. That supports a large change's direction, and not its size. The other quantities are unchecked. No measured shift was compared for Te.", "limits": "There is no silicon channel, gate metal or fixed charge, and the layer was put at the interface by hand. The potentials have no explicit long-range electrostatics. PET-MAD's energies favour large dipoles more than r²SCAN's do, so it probably exaggerates differences between layers. The slab's free faces can set its gap. The melt's height is fixed by an assumed volume for each oxide, which the added thickness mostly repeats.", "note": "This is one small glass. Its step scatters from glass to glass by 0.6 to 1.2 V, depending on the layer, so only the mean of many is a prediction. A state's shares are as the DFT code divides it among the atoms, and another division would give other shares.", "zero_of_the_shifts": "The blank only adds HfO₂ to HfO₂, which should shift nothing, yet its vacuum step lies 0.26 ± 0.05 V from that of the stack with no layer, for an unknown cause. So the zero of these shifts is unsure by about that much, and those from the blank were mostly more negative than the measured ones.", "threshold_shift_of_all_cells_V": {"mean": -0.716, "standard_error": 0.081, "cells": 128, "mean_from_the_stack_with_no_layer": -0.451}, "r2SCAN": {"vacuum_step_hafnia_less_silica_eV": -0.331, "slab_gap_eV": 2.565, "highest_filled_state_shares": {"O": 0.85, "Si": 0.01, "Hf": 0.01, "Te": 0.14, "La": 0.0}, "lowest_empty_state_shares": {"O": 0.43, "Si": 0.03, "Hf": 0.01, "Te": 0.53, "La": 0.0}, "threshold_shift_V": -1.052, "largest_force_left_eV_per_angstrom": 0.094, "dopants": {"La": {"effective_coordination_number": 6.04, "oxygen_bond_angstrom": 2.449, "share_of_its_oxygens_on_Si": 0.0, "share_of_its_oxygens_on_Hf": 0.83}, "Te": {"effective_coordination_number": 3.08, "oxygen_bond_angstrom": 1.903, "share_of_its_oxygens_on_Si": 0.53, "share_of_its_oxygens_on_Hf": 0.32}}, "Si_O_Si_bridges": 42, "oxygens_on_one_Si": 12, "O_O_bonds": 0}, "structure_from_the_learned_potentials": {"cell_angstrom": [10.5, 10.5, 30.0], "elements": "O O O O O O O O Si O Si O O O Si O Si O O Si O Si O O Si Si Si O O O Si O O O Si O Si O O O Si O O O O O O O O Si Si Si Si O Si O O O O Si O O Si O Si O Si O O O Si Si Hf O O Hf Hf O O O O Hf O O O O O Hf O Hf O O O O Hf O O Hf O Hf O Hf O O O O O O Hf O O O O Hf Hf Hf O Hf O O Hf O O O Hf O Hf O O O Hf Hf O O Hf O Hf O O O Hf O Hf O O O O O Te La O Te Te O Te Te O O O O La O Te O O O O", "tags": "00101010110110110010100000011110010101010110100010100010111100111010101121212222121221211112112121121212221122221211212211212212212211211112121111111111111111111111111", "positions_angstrom": [[5.346, 7.885, 5.543], [6.791, 5.822, 5.944], [10.299, 9.016, 10.927], [0.037, 2.566, 6.759], [8.968, 0.427, 14.861], [3.437, 4.273, 8.178], [1.404, 5.542, 11.544], [1.665, 0.792, 5.791], [8.839, 0.185, 13.314], [7.111, 9.995, 10.371], [1.586, 2.216, 6.553], [7.345, 5.174, 10.037], [1.424, 0.692, 10.565], [2.336, 8.826, 7.289], [7.837, 0.682, 9.566], [1.662, 3.845, 9.655], [7.77, 0.373, 6.392], [4.191, 5.452, 5.92], [3.57, 6.076, 16.096], [1.474, 7.513, 7.766], [4.746, 2.213, 16.734], [8.383, 5.905, 6.213], [7.542, 0.557, 7.987], [5.347, 9.317, 7.74], [9.937, 8.491, 6.003], [5.214, 8.133, 8.854], [2.143, 9.734, 5.928], [3.529, 0.278, 12.072], [8.778, 9.056, 13.103], [4.195, 8.747, 9.973], [10.448, 0.144, 10.884], [5.153, 6.782, 7.939], [8.458, 3.424, 8.078], [1.474, 4.592, 16.803], [2.932, 2.97, 8.993], [6.817, 4.891, 16.462], [5.375, 6.476, 6.342], [8.491, 7.049, 11.5], [8.534, 5.994, 7.838], [5.866, 6.432, 11.939], [9.028, 3.075, 6.58], [7.516, 0.989, 12.71], [9.929, 5.022, 9.745], [8.937, 9.77, 6.093], [6.177, 3.271, 12.647], [9.098, 7.178, 5.466], [3.725, 9.862, 5.487], [1.899, 6.135, 6.986], [9.449, 0.693, 9.742], [8.52, 4.809, 8.949], [7.069, 6.608, 10.794], [2.922, 4.879, 6.747], [5.168, 9.394, 6.111], [10.449, 7.977, 7.458], [9.61, 8.098, 12.081], [0.84, 8.941, 5.224], [6.516, 7.675, 9.736], [2.041, 2.387, 12.597], [10.04, 0.707, 12.349], [2.589, 1.433, 11.425], [6.382, 10.398, 5.678], [2.355, 1.893, 7.94], [4.848, 7.434, 12.78], [3.554, 2.191, 10.27], [7.398, 2.401, 11.894], [8.192, 1.866, 5.884], [1.983, 5.762, 15.853], [2.261, 3.598, 5.955], [1.46, 6.771, 9.269], [8.988, 4.465, 5.729], [1.013, 5.304, 9.983], [1.719, 6.451, 12.826], [3.968, 2.406, 24.351], [4.009, 7.682, 20.906], [2.679, 4.159, 24.721], [8.339, 5.645, 17.311], [1.303, 4.158, 23.251], [0.18, 9.408, 22.954], [7.96, 5.901, 22.76], [7.955, 9.403, 22.76], [1.749, 5.604, 14.22], [3.965, 9.406, 24.351], [4.053, 3.983, 20.357], [5.434, 5.907, 22.953], [5.119, 7.656, 24.772], [7.267, 4.202, 21.123], [2.707, 9.406, 22.768], [7.942, 2.334, 20.539], [1.533, 5.932, 19.12], [0.502, 4.15, 18.644], [1.159, 9.408, 19.197], [7.925, 7.655, 24.712], [9.565, 7.774, 17.69], [4.013, 9.126, 18.844], [1.302, 7.659, 23.253], [9.233, 7.818, 20.618], [2.674, 0.656, 24.722], [5.361, 7.656, 19.317], [1.503, 7.634, 21.103], [3.97, 5.906, 24.349], [4.188, 6.076, 18.964], [6.554, 4.158, 23.246], [9.775, 2.785, 19.744], [10.365, 7.659, 24.776], [5.121, 4.157, 24.773], [2.677, 7.659, 24.724], [9.025, 6.522, 15.508], [10.279, 1.009, 17.432], [9.213, 9.406, 24.344], [2.71, 5.91, 22.767], [0.183, 2.409, 22.955], [5.429, 9.409, 22.956], [1.56, 4.185, 21.116], [9.215, 2.408, 24.344], [9.223, 2.013, 16.139], [2.845, 9.411, 20.526], [5.116, 0.658, 24.775], [2.827, 2.483, 20.703], [7.923, 0.659, 24.708], [10.364, 0.657, 24.772], [0.319, 7.537, 19.45], [6.779, 9.211, 19.072], [7.926, 4.16, 24.721], [6.704, 7.564, 21.093], [6.546, 0.658, 23.243], [7.957, 2.415, 22.76], [0.324, 0.918, 19.318], [0.186, 5.909, 22.96], [10.368, 4.156, 24.774], [1.449, 0.707, 21.115], [1.3, 0.658, 23.251], [9.215, 5.905, 24.346], [9.109, 0.38, 20.162], [6.775, 0.644, 21.134], [6.549, 7.658, 23.242], [7.865, 3.072, 14.854], [2.978, 5.811, 20.592], [1.744, 2.483, 18.957], [1.813, 0.186, 14.65], [2.708, 2.404, 22.769], [8.036, 6.002, 20.632], [5.431, 2.409, 22.955], [7.892, 9.412, 20.67], [0.212, 2.59, 14.879], [6.658, 2.57, 19.102], [7.294, 1.303, 16.74], [9.409, 3.926, 17.259], [8.566, 3.527, 12.265], [10.054, 8.055, 15.872], [5.463, 0.57, 18.633], [7.285, 2.081, 10.313], [1.967, 1.986, 14.574], [5.104, 10.207, 11.001], [5.269, 7.338, 14.355], [4.335, 7.956, 15.964], [7.474, 4.391, 13.664], [3.876, 0.754, 20.377], [9.54, 5.595, 19.279], [5.668, 7.511, 17.128], [5.257, 10.08, 16.125], [5.26, 4.288, 18.03], [1.259, 7.243, 16.194], [5.853, 1.262, 15.513], [6.987, 6.076, 18.907], [0.376, 7.439, 12.928], [3.23, 7.15, 12.639], [5.364, 8.955, 12.392]]}, "structure_after_r2SCAN": {"cell_angstrom": [10.5, 10.5, 30.0], "elements": "O O O O O O O O Si O Si O O O Si O Si O O Si O Si O O Si Si Si O O O Si O O O Si O Si O O O Si O O O O O O O O Si Si Si Si O Si O O O O Si O O Si O Si O Si O O O Si Si Hf O O Hf Hf O O O O Hf O O O O O Hf O Hf O O O O Hf O O Hf O Hf O Hf O O O O O O Hf O O O O Hf Hf Hf O Hf O O Hf O O O Hf O Hf O O O Hf Hf O O Hf O Hf O O O Hf O Hf O O O O O Te La O Te Te O Te Te O O O O La O Te O O O O", "tags": "00101010110110110010100000011110010101010110100010100010111100111010101121212222121221211112112121121212221122221211212211212212212211211112121111111111111111111111111", "positions_angstrom": [[5.346, 7.885, 5.543], [6.791, 5.822, 5.944], [10.303, 8.999, 10.845], [0.037, 2.566, 6.759], [8.986, 0.407, 14.799], [3.437, 4.273, 8.178], [1.44, 5.512, 11.509], [1.665, 0.792, 5.791], [8.864, 0.17, 13.258], [7.093, 9.981, 10.348], [1.586, 2.216, 6.553], [7.334, 5.164, 10.021], [1.423, 0.689, 10.49], [2.336, 8.826, 7.289], [7.828, 0.673, 9.562], [1.638, 3.828, 9.615], [7.77, 0.373, 6.392], [4.191, 5.452, 5.92], [3.571, 6.081, 16.026], [1.474, 7.513, 7.766], [4.744, 2.214, 16.558], [8.383, 5.905, 6.213], [7.542, 0.557, 7.987], [5.347, 9.317, 7.74], [9.937, 8.491, 6.003], [5.214, 8.133, 8.854], [2.143, 9.734, 5.928], [3.476, 0.211, 12.007], [8.791, 9.043, 13.028], [4.208, 8.763, 9.967], [10.459, 0.126, 10.83], [5.153, 6.782, 7.939], [8.458, 3.424, 8.078], [1.468, 4.588, 16.705], [2.932, 2.97, 8.993], [6.841, 4.934, 16.302], [5.375, 6.476, 6.342], [8.505, 7.032, 11.45], [8.534, 5.994, 7.838], [5.871, 6.437, 11.904], [9.028, 3.075, 6.58], [7.553, 0.981, 12.641], [9.927, 5.024, 9.736], [8.937, 9.77, 6.093], [6.205, 3.286, 12.596], [9.098, 7.178, 5.466], [3.725, 9.862, 5.487], [1.899, 6.135, 6.986], [9.439, 0.685, 9.715], [8.52, 4.809, 8.949], [7.073, 6.608, 10.767], [2.922, 4.879, 6.747], [5.168, 9.394, 6.111], [10.449, 7.977, 7.458], [9.625, 8.088, 12.011], [0.84, 8.941, 5.224], [6.53, 7.676, 9.707], [2.043, 2.382, 12.544], [10.08, 0.674, 12.304], [2.575, 1.41, 11.388], [6.382, 10.398, 5.678], [2.355, 1.893, 7.94], [4.852, 7.433, 12.75], [3.557, 2.193, 10.262], [7.421, 2.406, 11.853], [8.192, 1.866, 5.884], [1.984, 5.773, 15.783], [2.261, 3.598, 5.955], [1.458, 6.768, 9.261], [8.988, 4.465, 5.729], [1.013, 5.292, 9.963], [1.739, 6.451, 12.768], [3.975, 2.439, 24.216], [4.012, 7.715, 20.789], [2.686, 4.192, 24.586], [8.348, 5.66, 17.189], [1.309, 4.191, 23.116], [0.187, 9.441, 22.819], [7.967, 5.934, 22.625], [7.961, 9.436, 22.624], [1.76, 5.604, 14.153], [3.972, 9.439, 24.216], [4.04, 4.003, 20.223], [5.44, 5.94, 22.818], [5.126, 7.689, 24.637], [7.267, 4.232, 20.983], [2.713, 9.439, 22.633], [7.931, 2.368, 20.405], [1.539, 5.969, 18.986], [0.503, 4.169, 18.566], [1.167, 9.425, 19.065], [7.931, 7.688, 24.577], [9.556, 7.806, 17.58], [4.018, 9.15, 18.728], [1.308, 7.692, 23.118], [9.23, 7.848, 20.49], [2.68, 0.689, 24.587], [5.367, 7.682, 19.206], [1.508, 7.658, 20.972], [3.977, 5.939, 24.214], [4.199, 6.099, 18.853], [6.56, 4.191, 23.111], [9.774, 2.796, 19.626], [10.372, 7.692, 24.641], [5.128, 4.19, 24.638], [2.683, 7.692, 24.589], [9.067, 6.546, 15.394], [10.295, 0.991, 17.297], [9.22, 9.439, 24.208], [2.717, 5.943, 22.632], [0.19, 2.442, 22.82], [5.436, 9.441, 22.821], [1.541, 4.217, 20.963], [9.222, 2.44, 24.209], [9.216, 2.022, 16.067], [2.846, 9.44, 20.398], [5.123, 0.69, 24.64], [2.819, 2.508, 20.573], [7.93, 0.692, 24.573], [10.37, 0.69, 24.637], [0.322, 7.566, 19.342], [6.787, 9.231, 18.938], [7.933, 4.193, 24.586], [6.706, 7.587, 20.956], [6.553, 0.691, 23.108], [7.964, 2.448, 22.625], [0.324, 0.928, 19.189], [0.192, 5.942, 22.824], [10.374, 4.189, 24.639], [1.442, 0.735, 20.977], [1.307, 0.691, 23.116], [9.222, 5.938, 24.211], [9.099, 0.396, 19.994], [6.775, 0.677, 20.979], [6.556, 7.691, 23.107], [7.858, 3.052, 14.757], [2.975, 5.844, 20.464], [1.734, 2.499, 18.828], [1.877, 0.311, 14.647], [2.715, 2.437, 22.634], [8.034, 6.03, 20.502], [5.437, 2.441, 22.82], [7.896, 9.443, 20.54], [0.157, 2.612, 14.753], [6.668, 2.613, 18.949], [7.276, 1.284, 16.612], [9.402, 3.935, 17.156], [8.598, 3.523, 12.208], [10.066, 8.081, 15.788], [5.474, 0.589, 18.536], [7.274, 2.076, 10.277], [1.946, 2.104, 14.531], [5.098, 10.205, 11.004], [5.261, 7.332, 14.318], [4.309, 7.966, 15.894], [7.511, 4.39, 13.6], [3.87, 0.786, 20.257], [9.545, 5.621, 19.165], [5.647, 7.528, 17.033], [5.266, 10.053, 16.016], [5.247, 4.324, 17.867], [1.253, 7.249, 16.104], [5.844, 1.222, 15.389], [6.992, 6.084, 18.767], [0.398, 7.436, 12.841], [3.24, 7.158, 12.579], [5.374, 8.95, 12.368]]}, "run_times": ["melt and quench of 2 cells with the learned potential PET-MAD, 64 runs (167 atoms): 2,096 to 5,328 s each on 4 vCPUs (AMD EPYC, Intel Xeon).", "r²SCAN relaxation, 128 runs (167 atoms): 142 to 1,165 s each on 16 vCPUs (AMD EPYC, Intel Xeon).", "HSE06 single point, 4 runs (167 atoms): 651 to 1,505 s each on 16 vCPUs (AMD EPYC, Intel Xeon)."]}